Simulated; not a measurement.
{"formula": "Cu2ZnIn2S5", "space_group": "Cm", "property": "Seebeck coefficient against doping and temperature", "of": {"carriers": "electrons"}, "method": {"name": "Boltzmann equation at a constant relaxation time, on r²SCAN's bands with spin–orbit coupling", "program": "The DFT code and BoltzTraP2 26.3.1", "known_error": "In our tests on 18 doped crystals with gaps under 1 eV in r²SCAN, it missed 76 measured coefficients by 24 μV/K in the median, and nine in ten by under 100. Our checks add no k-points between the lines that a note describes, so a value can occasionally be off by several times what they show, above all where many bands cross near an edge, as in a supercell."}, "notes": ["The undoped values hang on the gap, and the coefficient above all on the assumption that electrons and holes have the same relaxation time. At 300 K they hold only for a perfect crystal, since a real one's defects can outnumber so few carriers.", "Each mass is that of one parabolic band with as many electrons and the same conductivity or Seebeck coefficient. Those are of the electrons alone, and count the undoped crystal's own among them.", "The values without an axis are for grains of all orientations side by side. In so low a symmetry the axes are the conductivity's principal ones, which are found anew at each doping and temperature.", "While one sign of carrier conducts, the coefficient depends on how the relaxation time changes with energy, and not on its length. The second set of values has scattering in proportion to the density of states, which in doped crystals missed measurements by more, nearly always falling short, and sometimes had the wrong sign.", "The highest power factor is sought among the dopings of 10¹⁷ to 10²¹ per cm³ that give the coefficient the carriers' own sign, and leave the Fermi level within 0.5 eV of the gap.", "Doping only moves the Fermi level in the static crystal's bands, which is crude at 10²¹ per cm³. Phonon drag and polarons are left out, and whether the crystal can be so doped or so heated isn't calculated.", "The remaining notes are on the crystal's structure and ground state.", "r²SCAN puts Cu's and Ag's filled d levels too high, so such a compound's gap is typically 0.6 to 1.1 eV too narrow, and can close."], "caution": "Some of these results are doubtful; see the notes after them.", "structure": {"cell": {"a": 20.263, "b": 3.91, "c": 5.477, "beta": 105.68}, "sites": [["Cu", "2a", 0, 0, 0], ["Cu", "2a", 0.1998, 0, 0.2017], ["Zn", "2a", 0.4062, 0, 0.4154], ["In", "2a", 0.5965, 0, 0.6031], ["In", "2a", 0.8025, 0, 0.8183], ["S", "2a", 0.1005, 0, 0.3269], ["S", "2a", 0.3004, 0, 0.5311], ["S", "2a", 0.4963, 0, 0.7749], ["S", "2a", 0.7001, 0, 0.98], ["S", "2a", 0.9073, 0, 0.1755]], "relaxed_in": "r²SCAN", "starting_structure": "a calculated one from the Materials Project"}, "values": {"net_doping_per_cm3": [1e+18, 1e+19, 1e+20, 1e+21], "seebeck_coefficient_microvolt_per_K": {"300 K": [-223, -81, -26, null], "600 K": [-223, -147, -53, null], "900 K": [-150, -168, -79, null]}, "seebeck_coefficient_with_scattering_by_density_of_states_microvolt_per_K": {"300 K": [-167, -37, -2, null], "600 K": [-211, -84, -6, null], "900 K": [-163, -114, -13, null]}, "seebeck_coefficient_by_axis_microvolt_per_K": {"best conducting": {"300 K": [-224, -81, -26, null], "600 K": [-149, -148, -53, null], "900 K": [-51, -179, -79, null]}, "second": {"300 K": [-220, -79, -27, null], "600 K": [-253, -144, -55, null], "900 K": [-194, -139, -84, null]}, "third": {"300 K": [-224, -82, -26, null], "600 K": [-280, -149, -52, null], "900 K": [-235, -188, -76, null]}}, "conductivity_over_relaxation_time_1e18_per_ohm_m_s": {"300 K": [0.21, 1.7, 10, null], "600 K": [0.31, 1.6, 10, null], "900 K": [0.97, 1.7, 9.6, null]}, "conductivity_over_relaxation_time_by_axis_1e18_per_ohm_m_s": {"best conducting": {"300 K": [0.22, 1.8, 11, null], "600 K": [0.34, 1.7, 11, null], "900 K": [1.1, 1.8, 10, null]}, "second": {"300 K": [0.22, 1.7, 10, null], "600 K": [0.31, 1.6, 9.9, null], "900 K": [0.96, 1.8, 9.6, null]}, "third": {"300 K": [0.2, 1.7, 9.8, null], "600 K": [0.28, 1.5, 9.5, null], "900 K": [0.82, 1.6, 9.0, null]}}, "undoped_seebeck_coefficient_microvolt_per_K": {"300 K": -345, "600 K": -184, "900 K": -141}, "undoped_seebeck_coefficient_with_scattering_by_density_of_states_microvolt_per_K": {"300 K": -493, "600 K": -245, "900 K": -169}, "undoped_seebeck_coefficient_by_axis_microvolt_per_K": {"best conducting": {"300 K": -129, "600 K": -46, "900 K": -31}, "second": {"300 K": -452, "600 K": -249, "900 K": -191}, "third": {"300 K": -555, "600 K": -315, "900 K": -241}}, "undoped_conductivity_over_relaxation_time_1e18_per_ohm_m_s": {"300 K": 0.0048, "600 K": 0.22, "900 K": 0.91}, "undoped_conductivity_over_relaxation_time_by_axis_1e18_per_ohm_m_s": {"best conducting": {"300 K": 0.006, "600 K": 0.27, "900 K": 1.1}, "second": {"300 K": 0.0046, "600 K": 0.21, "900 K": 0.89}, "third": {"300 K": 0.0038, "600 K": 0.18, "900 K": 0.75}}, "undoped_carriers_of_each_sign_per_cm3": {"300 K": 1.9e+16, "600 K": 1e+18, "900 K": 5.3e+18}, "fermi_level_above_the_conduction_band_bottom_eV": {"300 K": [0.01, 0.12, 0.42, null], "600 K": [-0.03, 0.1, 0.4, null], "900 K": [0.0, 0.07, 0.38, null]}, "conductivity_mass_in_electron_masses": {"300 K": [0.13, 0.16, 0.27, null], "600 K": [0.16, 0.18, 0.28, null], "900 K": [0.19, 0.2, 0.29, null]}, "seebeck_mass_in_electron_masses": {"300 K": [0.12, 0.13, 0.19, null], "600 K": [0.13, 0.14, 0.19, null], "900 K": [0.15, 0.15, 0.2, null]}, "highest_power_factor_over_relaxation_time_1e10_W_per_m_K2_s": {"300 K": 1.3, "600 K": 3.5, "900 K": 6.4}, "doping_at_that_power_factor_per_cm3": {"300 K": 4e+18, "600 K": 1e+19, "900 K": 4e+19}, "seebeck_coefficient_at_that_power_factor_microvolt_per_K": {"300 K": -132, "600 K": -126, "900 K": -114}, "gap_of_these_bands_eV": 0.31}, "ground_state": {"method": "r²SCAN", "program": "dft", "energy_above_hull_meV_per_atom": 12, "magnetic_order": "none"}, "notes_on_the_results": {"notes": ["The undoped crystal's own electrons and holes change the coefficient by 10 μV/K or more up to 10¹⁸ per cm³ at 600 K and up to 10¹⁹ at 900 K, and the second set's often at heavier doping and lower temperature too. Those values hang on the gap, and on giving electrons and holes the same relaxation time. r²SCAN usually makes a gap too narrow. HSE06 gives these bands a gap of 1.17 eV.", "The bands have a gap of 0.31 eV, against a gap of 0.32 eV without spin–orbit coupling.", "Within 0.3 eV of their bottom, the conduction bands have minima at Γ (one valley).", "The sums count the calculated bands' states within 1.2 eV of the band edges, with BoltzTraP2's limit on the Fermi function's argument (fd._FD_XMAX) set to 60. For the second set, our script finds the mean squared velocity at each energy in bins of 0.005 meV, on up to eight randomly shifted k-meshes.", "BoltzTraP2 interpolated the bands from 1,131 k-points that symmetry leaves distinct, and misses further points near the edges by about 1 meV. The crystal's lattice planes lie up to 9.8 Å apart, so each k-point near a band edge was put on a line of 16 across the zone, at right angles to those planes. As a check, the sums were repeated with lines of half as many, and with a Fourier series that is smoother from one line to the next, each time with other random shifts. That changes the given tables of Seebeck coefficients and conductivities by 1% or less, with a coefficient's size taken as at least 86 μV/K and at most 500.", "A null Seebeck coefficient at one doping is where the Fermi level would lie over 0.5 eV beyond the gap, which wasn't calculated."]}, "run_times": {"this_property": ["r²SCAN+SOC single point with band energies, 8 runs (10 atoms, 100 k-points): from 24 s (bands at 18 k-points) to 1.9 min (bands at 204 k-points) on 16 vCPUs, summing to 8.9 min.", "BoltzTraP2, band interpolation and Boltzmann transport, 3 runs (10 atoms, 14 bands): from 60 s (1,131 irreducible k-points) to 72 s (640 irreducible k-points) on 4 vCPUs (AMD EPYC), summing to 3.4 min.", "BoltzTraP2, band interpolation and search for valleys (10 atoms, 14 bands, 319 irreducible k-points): 15 s on 4 vCPUs (Intel Xeon).", "Together these used 2.6 vCPU-hours."]}}